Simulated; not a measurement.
{"formula": "Sc2Ni2Si", "space_group": "C2/c", "property": "plasma frequency and Fermi velocity", "method": {"name": "r²SCAN", "program": "The DFT code and BoltzTraP2 26.3.1", "known_error": "In our tests on 28 metals, its plasma frequencies missed the measured ones by 13% in the median and were mostly too high, most of all in the magnets Fe and FeSn, at 1.7 and 2.6 times the measured."}, "notes": ["BoltzTraP2 interpolated the bands from 2823 irreducible k-points. The sums over the Fermi surface are at 300 K, without spin–orbit coupling. The plasma frequency is Drude's, unscreened. All electrons are taken to have one mean free path λ, which isn't calculated. Correlations that make electrons heavier are left out."], "values": {"plasma_frequency_eV": 2.82, "rms_fermi_velocity_1e5_m_per_s": 2.75, "resistivity_times_mean_free_path_1e-16_ohm_m2": 19.0, "lowest_plasma_frequency_eV": 2.22, "highest_plasma_frequency_eV": 3.21, "resistivity_times_mean_free_path_along_best_axis_1e-16_ohm_m2": 15.7, "resistivity_times_mean_free_path_along_worst_axis_1e-16_ohm_m2": 27.9}, "structure": {"cell": {"a": 8.637, "b": 5.055, "c": 7.177, "beta": 103.82}, "sites": [["Sc", "8f", 0.1507, 0.1401, 0.1503], ["Ni", "8f", 0.1302, 0.3675, 0.4991], ["Si", "4e", 0, 0.6482, 0.25]], "relaxed_in": "r²SCAN", "starting_structure": "a calculated one from the Alexandria database"}, "ground_state": {"method": "r²SCAN", "program": "dft", "energy_above_hull_meV_per_atom": 20, "magnetic_order": "none"}, "notes_on_the_results": {"notes": ["The plasma frequency is 3.21 eV at 4° from the normal to the ab plane, 2.93 along b and 2.22 at 4° from a, with a root mean square of 2.82. On their own k-mesh, these sums have 0.61 states per eV and atom at the Fermi level.", "The resistivity times λ is 15.7 × 10⁻¹⁶ Ω m² at 8° from the normal to the ab plane, 17.1 along b and 27.9 at 8° from a, with a harmonic mean of 19.0."]}, "run_times": {"this_property": ["r²SCAN single point with band energies, 9 runs (10 atoms, 300 k-points): from 15 s (bands at 140 k-points) to 43 s (bands at 320 k-points) on 16 vCPUs (Intel Xeon), summing to 4.3 min.", "BoltzTraP2, band interpolation and Boltzmann transport, 4 runs (10 atoms, 7 bands): from 3 s (140 irreducible k-points) to 48 s (2,823 irreducible k-points) on 4 vCPUs (AMD EPYC), summing to 61 s.", "Together these used 73 vCPU-minutes."]}}